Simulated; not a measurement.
{"material": "amorphous SiO₂/largely crystalline HfO₂ with an oxide layer of 50% Ca and 50% Sm", "family": "dipole layers between amorphous silica and largely crystalline hafnia", "design": {"dopant": "Sm", "codopant": "Ca", "share": 50}, "added_cations_1e14_per_cm2": {"Ca": 3.63, "Sm": 3.63}, "method": "Learned potentials made this structure. NEP89 quenched the two films, and PET-MAD relaxed them, and then, with every mass set to 25 u, melted the middle of the stack at 5000 K, held it at 3200 K for 4.5 ps, cooled it to 1400 K in 9 ps and then to 100 K, and relaxed it. r²SCAN in our DFT code at 500 eV (PAW, Γ point, dipole correction) then relaxed it for up to 12 steps, towards 0.12 eV/Å. Atoms tagged 0 stayed where the potentials put them, and those tagged 2 moved as one body. The undoped stacks' and crystalline oxides' values were calculated beforehand in our DFT code, with the same PAW files. A threshold shift is the vacuum step of a blank, which is the same stack with a layer of HfO₂, less this stack's. The learned potential is poor for open 4f shells, so it melted Y in place of Sm, and only the DFT relaxation tells the two apart. There Sm is trivalent, with its 4f electrons held in the core, so their levels are left out of the gap.", "check_against_measurements": "This method missed its check: for six elements, differences between mean shifts were 0.32 V off, where 0.25 was allowed and predicting no change gives 0.44. That supports a large change's direction, and not its size. The other quantities are unchecked. No measured shift was compared for Ca. No measured shift was compared for Sm.", "limits": "There is no silicon channel, gate metal or fixed charge, and the layer was put at the interface by hand. The potentials have no explicit long-range electrostatics. PET-MAD's energies favour large dipoles more than r²SCAN's do, so it probably exaggerates differences between layers. The slab's free faces can set its gap. The melt's height is fixed by an assumed volume for each oxide, which the added thickness mostly repeats.", "note": "This is one small glass. Its step scatters from glass to glass by 0.6 to 1.2 V, depending on the layer, so only the mean of many is a prediction. A state's shares are as our DFT code divides it among the atoms, and another division would give other shares.", "caution": "Some of these results are doubtful; see the notes after them.", "zero_of_the_shifts": "The blank only adds HfO₂ to HfO₂, which should shift nothing, yet its vacuum step lies 0.26 ± 0.05 V from that of the stack with no layer, for an unknown cause. So the zero of these shifts is unsure by about that much, and those from the blank were mostly more negative than the measured ones.", "threshold_shift_of_all_cells_V": {"mean": -0.645, "standard_error": 0.078, "cells": 128, "mean_from_the_stack_with_no_layer": -0.38}, "r2SCAN": {"vacuum_step_hafnia_less_silica_eV": -2.006, "slab_gap_eV": 3.222, "highest_filled_state_shares": {"O": 0.94, "Si": 0.04, "Hf": 0.0, "Sm": 0.0, "Ca": 0.02}, "lowest_empty_state_shares": {"O": 0.4, "Si": 0.0, "Hf": 0.6, "Sm": 0.0, "Ca": 0.0}, "threshold_shift_V": 0.384, "largest_force_left_eV_per_angstrom": 0.088, "dopants": {"Ca": {"effective_coordination_number": 4.04, "oxygen_bond_angstrom": 2.285, "share_of_its_oxygens_on_Si": 0.5, "share_of_its_oxygens_on_Hf": 0.56}, "Sm": {"effective_coordination_number": 5.2, "oxygen_bond_angstrom": 2.327, "share_of_its_oxygens_on_Si": 0.67, "share_of_its_oxygens_on_Hf": 0.28}}, "Si_O_Si_bridges": 41, "oxygens_on_one_Si": 14, "O_O_bonds": 0}, "structure_from_the_learned_potentials": {"cell_angstrom": [10.5, 10.5, 29.0], "elements": "O Si O Si O O O Si Si Si Si O O O O O O O Si O O O O O O O O Si Si O O O Si Si Si Si O O O O O Si O Si Si O O Si O O O Si Si Si O O Si O O O O O O O O O O Si Si O O Si O O O O Hf O Hf O Hf O O O O O O O Hf O O O O Hf O Hf Hf Hf Hf Hf O O O O O O O O Hf Hf O O O O O O O O Hf Hf O O Hf O Hf O O Hf O Hf O Hf O O Hf O Hf O Hf Hf O Hf O O O Sm O Sm O Ca O Ca O Ca O Ca O Sm O O O Sm", "tags": "111000110111011110001100110111010010110011110001111000000001000001000001122112111111121221121221221122221211112111222112122222222112112122121122111111111111111111", "positions_angstrom": [[10.066, 7.906, 12.266], [3.276, 1.99, 14.688], [5.759, 2.051, 9.836], [8.991, 2.382, 6.389], [5.299, 9.043, 7.288], [9.316, 6.219, 5.303], [9.753, 8.612, 14.82], [8.348, 1.281, 11.892], [4.609, 7.704, 7.871], [0.537, 5.011, 13.442], [6.051, 2.948, 13.503], [5.097, 10.273, 11.26], [9.418, 9.768, 7.65], [1.95, 1.87, 13.601], [6.951, 5.608, 9.728], [2.064, 5.424, 13.608], [4.269, 5.151, 9.708], [3.86, 3.095, 8.176], [1.38, 1.75, 6.748], [6.755, 5.609, 5.295], [4.585, 2.175, 13.678], [4.962, 7.616, 9.43], [10.026, 8.776, 5.302], [5.055, 3.831, 6.036], [9.897, 6.032, 14.066], [8.356, 1.663, 10.259], [8.08, 2.36, 7.743], [5.459, 6.191, 10.111], [0.682, 5.379, 10.422], [1.354, 6.863, 10.675], [10.437, 7.407, 7.5], [5.777, 4.453, 12.984], [5.292, 5.45, 5.969], [2.692, 6.386, 6.32], [4.527, 0.911, 10.198], [8.342, 5.941, 8.929], [7.754, 7.339, 13.539], [9.742, 5.55, 9.653], [0.071, 2.704, 6.661], [8.96, 0.892, 5.684], [1.792, 4.415, 9.703], [0.299, 2.073, 13.744], [0.104, 3.617, 14.18], [0.666, 8.285, 11.153], [9.948, 10.167, 6.152], [8.339, 5.241, 7.488], [8.464, 3.611, 5.47], [7.237, 1.696, 9.064], [8.186, 10.239, 12.124], [1.66, 9.466, 11.577], [7.156, 2.158, 12.588], [4.161, 2.634, 6.654], [5.199, 0.071, 7.803], [8.218, 5.172, 5.869], [0.951, 0.298, 6.15], [2.693, 2.35, 5.982], [10.4, 7.28, 5.87], [2.547, 5.174, 7.413], [3.906, 0.121, 8.781], [10.364, 8.854, 9.838], [8.208, 7.57, 8.769], [5.4, 6.366, 7.336], [3.919, 6.022, 5.286], [6.625, 0.3, 8.51], [1.715, 1.569, 8.311], [3.228, 1.428, 10.995], [4.995, 1.237, 6.677], [9.597, 8.398, 8.5], [3.162, 4.442, 8.741], [3.12, 7.67, 7.214], [1.366, 6.71, 5.468], [9.348, 7.554, 13.677], [4.851, 9.189, 17.513], [1.84, 9.724, 23.71], [1.841, 6.226, 23.714], [3.049, 10.124, 19.305], [4.118, 4.203, 19.614], [1.838, 2.723, 23.711], [9.995, 10.084, 16.08], [8.372, 2.707, 18.966], [6.723, 9.889, 18.01], [7.254, 7.905, 18.326], [3.117, 2.475, 19.202], [2.613, 4.915, 18.391], [7.478, 5.234, 16.724], [4.245, 4.476, 21.701], [8.08, 5.921, 19.584], [9.495, 4.481, 21.7], [2.991, 7.974, 23.286], [5.52, 9.674, 20.008], [0.099, 9.69, 20.134], [9.498, 7.973, 21.701], [9.938, 1.75, 12.368], [2.988, 0.974, 23.283], [6.766, 0.976, 21.897], [1.093, 6.304, 18.044], [0.405, 9.724, 22.181], [5.656, 6.225, 22.185], [4.3, 8.11, 19.264], [8.972, 7.904, 19.603], [9.492, 0.98, 21.698], [1.52, 4.476, 21.896], [9.531, 9.728, 23.649], [9.529, 2.728, 23.651], [5.193, 6.218, 19.997], [9.533, 6.225, 23.656], [8.193, 9.93, 19.497], [10.251, 7.998, 18.056], [1.346, 9.508, 18.597], [9.445, 4.379, 19.568], [6.77, 4.477, 21.895], [0.128, 6.22, 20.008], [0.2, 2.729, 20.063], [6.767, 3.183, 14.944], [4.241, 0.975, 21.701], [7.092, 6.225, 23.714], [4.282, 9.726, 23.658], [3.1, 3.153, 15.826], [4.486, 1.052, 19.564], [8.237, 0.976, 23.282], [5.208, 4.298, 17.894], [4.282, 6.223, 23.654], [8.241, 7.975, 23.285], [1.525, 7.975, 21.895], [2.988, 4.473, 23.285], [7.089, 2.727, 23.712], [6.772, 7.974, 21.897], [5.652, 2.727, 22.184], [7.091, 9.724, 23.711], [9.414, 1.076, 19.581], [1.457, 9.472, 16.578], [5.653, 9.724, 22.186], [0.138, 0.719, 17.987], [5.48, 2.788, 20.158], [0.402, 2.726, 22.182], [2.25, 6.542, 16.36], [8.239, 4.476, 23.284], [1.516, 0.975, 21.894], [3.759, 5.208, 16.543], [0.404, 6.226, 22.185], [8.13, 10.426, 16.719], [6.516, 6.026, 18.208], [4.247, 7.981, 21.704], [4.279, 2.725, 23.653], [0.257, 4.749, 11.849], [7.099, 5.419, 14.594], [2.35, 7.71, 18.942], [4.021, 6.184, 13.145], [10.47, 4.625, 17.871], [1.139, 1.054, 10.222], [10.306, 1.14, 14.959], [6.696, 8.71, 11.827], [4.662, 6.788, 17.609], [6.959, 2.855, 17.117], [5.463, 6.707, 11.623], [1.419, 2.809, 17.82], [3.805, 8.36, 13.737], [3.384, 10.316, 12.678], [5.802, 1.167, 18.066], [4.935, 5.886, 15.097], [3.418, 0.407, 15.049], [3.422, 8.736, 15.853]]}, "structure_after_r2SCAN": {"cell_angstrom": [10.5, 10.5, 29.0], "elements": "O Si O Si O O O Si Si Si Si O O O O O O O Si O O O O O O O O Si Si O O O Si Si Si Si O O O O O Si O Si Si O O Si O O O Si Si Si O O Si O O O O O O O O O O Si Si O O Si O O O O Hf O Hf O Hf O O O O O O O Hf O O O O Hf O Hf Hf Hf Hf Hf O O O O O O O O Hf Hf O O O O O O O O Hf Hf O O Hf O Hf O O Hf O Hf O Hf O O Hf O Hf O Hf Hf O Hf O O O Sm O Sm O Ca O Ca O Ca O Ca O Sm O O O Sm", "tags": "111000110111011110001100110111010010110011110001111000000001000001000001122112111111121221121221221122221211112111222112122222222112112122121122111111111111111111", "positions_angstrom": [[10.006, 7.77, 12.211], [3.263, 1.822, 14.684], [5.766, 2.074, 9.809], [8.991, 2.382, 6.389], [5.299, 9.043, 7.288], [9.316, 6.219, 5.303], [9.819, 8.459, 14.761], [8.37, 1.15, 11.837], [4.609, 7.704, 7.871], [0.419, 4.88, 13.399], [6.04, 2.743, 13.47], [5.144, 10.283, 11.206], [9.418, 9.768, 7.65], [1.937, 1.781, 13.603], [6.955, 5.558, 9.688], [1.918, 5.336, 13.621], [4.256, 5.14, 9.733], [3.86, 3.095, 8.176], [1.38, 1.75, 6.748], [6.755, 5.609, 5.295], [4.574, 1.971, 13.667], [4.955, 7.592, 9.435], [10.026, 8.776, 5.302], [5.055, 3.831, 6.036], [9.735, 5.883, 13.985], [8.367, 1.621, 10.237], [8.08, 2.36, 7.743], [5.482, 6.159, 10.08], [0.664, 5.316, 10.413], [1.356, 6.785, 10.708], [10.437, 7.407, 7.5], [5.75, 4.238, 12.933], [5.292, 5.45, 5.969], [2.692, 6.386, 6.32], [4.538, 0.932, 10.179], [8.342, 5.941, 8.929], [7.692, 7.349, 13.547], [9.738, 5.543, 9.647], [0.071, 2.704, 6.661], [8.96, 0.892, 5.684], [1.794, 4.385, 9.697], [0.284, 1.945, 13.727], [0.004, 3.484, 14.144], [0.635, 8.201, 11.15], [9.948, 10.167, 6.152], [8.339, 5.241, 7.488], [8.464, 3.611, 5.47], [7.24, 1.695, 9.052], [8.236, 10.099, 12.0], [1.61, 9.379, 11.603], [7.158, 1.965, 12.572], [4.161, 2.634, 6.654], [5.199, 0.071, 7.803], [8.218, 5.172, 5.869], [0.951, 0.298, 6.15], [2.693, 2.35, 5.982], [10.4, 7.28, 5.87], [2.547, 5.174, 7.413], [3.906, 0.121, 8.781], [10.382, 8.808, 9.832], [8.208, 7.57, 8.769], [5.4, 6.366, 7.336], [3.919, 6.022, 5.286], [6.625, 0.3, 8.51], [1.715, 1.569, 8.311], [3.228, 1.421, 10.971], [4.995, 1.237, 6.677], [9.597, 8.398, 8.5], [3.162, 4.442, 8.741], [3.12, 7.67, 7.214], [1.366, 6.71, 5.468], [9.291, 7.457, 13.624], [4.901, 8.962, 17.496], [1.834, 9.478, 23.669], [1.835, 5.98, 23.673], [3.068, 9.859, 19.271], [4.124, 3.956, 19.573], [1.832, 2.477, 23.669], [10.039, 9.92, 16.033], [8.383, 2.47, 18.923], [6.753, 9.654, 17.98], [7.291, 7.667, 18.285], [3.139, 2.224, 19.131], [2.608, 4.675, 18.375], [7.48, 5.006, 16.716], [4.239, 4.23, 21.659], [8.085, 5.677, 19.564], [9.488, 4.236, 21.658], [2.985, 7.728, 23.244], [5.538, 9.436, 19.978], [0.106, 9.447, 20.089], [9.492, 7.728, 21.66], [9.95, 1.603, 12.349], [2.981, 0.728, 23.242], [6.76, 0.73, 21.856], [1.09, 6.056, 18.012], [0.399, 9.478, 22.14], [5.65, 5.98, 22.144], [4.3, 7.88, 19.235], [8.99, 7.674, 19.562], [9.485, 0.734, 21.657], [1.514, 4.23, 21.855], [9.525, 9.482, 23.608], [9.523, 2.482, 23.609], [5.199, 5.975, 19.967], [9.527, 5.98, 23.615], [8.201, 9.698, 19.477], [10.266, 7.755, 18.021], [1.357, 9.262, 18.555], [9.445, 4.134, 19.525], [6.764, 4.231, 21.853], [0.141, 5.971, 19.969], [0.203, 2.489, 20.021], [6.74, 2.976, 14.911], [4.235, 0.729, 21.659], [7.086, 5.979, 23.672], [4.276, 9.481, 23.617], [3.112, 2.989, 15.814], [4.497, 0.804, 19.518], [8.231, 0.73, 23.241], [5.207, 4.074, 17.858], [4.276, 5.977, 23.612], [8.235, 7.729, 23.243], [1.519, 7.729, 21.853], [2.981, 4.227, 23.243], [7.083, 2.482, 23.67], [6.766, 7.728, 21.855], [5.646, 2.481, 22.143], [7.085, 9.478, 23.67], [9.418, 0.839, 19.541], [1.456, 9.252, 16.545], [5.647, 9.478, 22.144], [0.153, 0.489, 17.956], [5.478, 2.544, 20.119], [0.396, 2.48, 22.14], [2.229, 6.287, 16.342], [8.233, 4.23, 23.243], [1.51, 0.729, 21.852], [3.765, 4.989, 16.525], [0.398, 5.981, 22.143], [8.174, 10.177, 16.694], [6.532, 5.806, 18.199], [4.241, 7.735, 21.662], [4.273, 2.479, 23.612], [0.199, 4.619, 11.8], [7.127, 5.28, 14.53], [2.364, 7.469, 18.885], [3.964, 5.954, 13.014], [10.464, 4.379, 17.826], [1.153, 0.971, 10.196], [10.326, 1.01, 14.955], [6.648, 8.654, 11.822], [4.67, 6.572, 17.58], [6.946, 2.633, 17.073], [5.554, 6.616, 11.602], [1.423, 2.573, 17.785], [3.875, 8.178, 13.63], [3.405, 10.212, 12.66], [5.841, 0.932, 18.046], [4.87, 5.722, 15.056], [3.374, 0.25, 15.065], [3.459, 8.418, 15.808]]}, "notes_on_the_results": {"known_limit": "Where our DFT code holds a lanthanide's 4f shell in the core, it uses pslibrary's PAW files with an added f projector. That projector was set by agreement with VASP, so a repeat in VASP isn't wholly independent. "}, "run_times": ["melt and quench of 2 cells with the learned potential PET-MAD, 64 runs (162 atoms): 2,143 to 5,808 s each on 4 vCPUs (AMD EPYC, Intel Xeon).", "r²SCAN relaxation in our DFT code, 128 runs (162 atoms): 126 to 911 s each on 16 vCPUs (AMD EPYC, Intel Xeon).", "HSE06 single point in our DFT code, 4 runs (162 atoms): 661 to 1,191 s each on 16 vCPUs (AMD EPYC, Intel Xeon)."]}